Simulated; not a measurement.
{"formula": "SiP2O7", "space_group": "Pa-3", "property": "relaxed structure and ground state", "method": {"name": "MS2", "program": "VASP 6.6.1", "in_general": "The crystal is relaxed with density functional theory in VASP, a plane-wave PAW code, using MS2, a meta-GGA functional, with spin. DFT starts from a learned potential's guess (PET-MAD or PET-OMat) where that lies near the starting structure, and from the starting structure too where the guess goes far. A few collinear magnetic orders are tried wherever a moment survives, and the relaxation keeps the starting symmetry unless such an order lowers it. All this is at 0 K, for perfectly ordered crystals, without zero-point energy, spin–orbit coupling, a Hubbard U or long-range dispersion forces. VASP gives the energies, forces and stresses, and our own optimiser moves the atoms and the cell, with the stress corrected for the finite cutoff. In our tests, runs on one structure settled in states up to 0.17 eV per atom apart, and volumes were up to 8% too small.", "caveats": ["This is the small average cell, with straight P–O–P links. The real cubic crystal has a cell 27 times as large, in which most are bent."]}, "structure": {"cell": {"a": 7.647}, "sites": [["Si", "4a", 0, 0, 0], ["P", "8c", 0.3804, 0.3804, 0.3804], ["O", "4b", 0.5, 0.5, 0.5], ["O", "24d", 0.061, 0.6938, 0.3953]], "relaxed_in": "MS2", "starting_structure": "a calculated one from the Materials Project", "before_relaxation": {"space_group": "Pa-3", "cell": {"a": 7.734}, "sites": [["Si", "4a", 0, 0, 0], ["P", "8c", 0.381, 0.381, 0.381], ["O", "4b", 0.5, 0.5, 0.5], ["O", "24d", 0.0609, 0.6952, 0.3988]]}}, "values": {"volume_Å3_per_atom": 11.18, "density_g_per_cm3": 3.0, "formation_energy_eV_per_atom": -2.316, "band_gap_eV": 6.46, "least_direct_gap_eV": 6.46, "magnetic_order": "none"}, "notes_on_the_results": {"notes": ["Relaxed SiP₂O₇: space group Pa-3, 40 atoms in the primitive cell, 11.18 Å³ per atom, 3.00 g/cm³", "Neighbours: Si has 6 O at 1.75 Å [SiO₆ octahedron]. P has 4 O (3 at 1.50 and 1 at 1.58 Å). O1 has 2 P at 1.58 Å (180° apart). O2 has 1 P at 1.50 Å and 1 Si at 1.75 Å (P–O–Si 157°).", "Formation energy: −2.316 eV per atom, from Si (space group Fd-3m), black P (space group Cmce; measured enthalpies usually start from red P or else from white P, which lies higher) and O₂ molecules.", "Magnetism: no moments survive from a start with parallel spins.", "Band gap (MS2): 6.46 eV, direct, at Γ."]}, "run_times": {"this_calculation": ["The learned potential PET-MAD, first guess at the structure, which DFT may not use (40 atoms): 16 s on 4 vCPUs (AMD EPYC).", "VASP, MS2 single point, 2 runs (40 atoms): 8.0 min (3×3×3 k-mesh, spin-polarised, light settings) and 11 min (54 k-points) on 4 vCPUs (AMD EPYC).", "The learned potential PET-OMat, finite-difference Hessian to precondition DFT's relaxation (40 atoms): 11 s on 4 vCPUs (AMD EPYC).", "VASP, MS2 relaxation (40 atoms, 3×3×3 k-mesh, 3 steps): 4.6 min on 16 vCPUs (AMD EPYC).", "VASP, MS2 single point with band energies (40 atoms, 3×3×3 k-mesh, bands at 17 k-points): 5.8 min on 16 vCPUs (AMD EPYC).", "Together these used 4.0 vCPU-hours."]}}